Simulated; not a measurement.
{"formula": "CsPaI6", "space_group": "R-3m", "property": "Bader charges", "method": {"name": "r²SCAN+rVV10, with Bader's analysis of the density", "program": "our DFT code", "known_error": "In our tests on over 100 crystals, our DFT code's and VASP's mean charges of an element differed by 0.01 e in the median, and by about 0.3 e at most, in perchlorates, where our DFT code's match a calculation with all the electrons."}, "notes": ["A Bader charge is not an oxidation state: in a salt it's usually smaller, and in an alloy it also counts how the atoms share the space.", "Our own script averages the atoms' charges, and gives any maximum of the density on a bond between two like atoms of a non-metal or metalloid to those atoms.", "The values leave out spin–orbit coupling.", "The remaining notes are on the crystal's structure and ground state.", "Few compounds of Pa have been made, so a missing competing phase is likelier than usual.", "Where empty 5f levels set the gap, that in r²SCAN+rVV10 can be far narrower than a hybrid functional's, and we haven't tested it against measurement.", "With spin–orbit coupling a gap in r²SCAN+rVV10 is usually too narrow, so it needn't be nearer the real one than the gap without."], "values": {"mean_charges_e": {"Cs": 0.86, "Pa": 2.14, "I": -0.5}, "mean_basin_volumes_Å3": {"Cs": 42.3, "Pa": 20.7, "I": 52.4}}, "structure": {"cell": {"a": 11.3, "c": 10.281}, "sites": [["Cs", "3a", 0, 0, 0], ["Pa", "3b", 0, 0, 0.5], ["I", "18h", 0.1224, 0.8776, 0.6647]], "relaxed_in": "r²SCAN+rVV10", "starting_structure": "a calculated one from the Alexandria database"}, "ground_state": {"method": "r²SCAN+rVV10", "program": "our DFT code", "energy_above_hull_meV_per_atom": 0, "magnetic_order": "none"}, "notes_on_the_results": {"notes": ["The remaining notes are on the crystal's structure and ground state.", "The crystal's relaxation began in space group C2/m with 8 atoms in the primitive cell, and ended within 0.03 Å of the higher symmetry of space group R-3m."]}, "run_times": {"this_property": ["Our DFT code, r²SCAN+rVV10 single point with Bader charges (8 atoms, 96 k-points): 52 s on 4 vCPUs (Intel Xeon)."]}}